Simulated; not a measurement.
{"film": "amorphous InGaZnO₄ (cooled at 270 K/ps)", "defect": "an oxygen vacancy", "method": "Plane-wave PAW DFT in VASP 6.6.1, with the potentials In_d, Ga_d_GW, Zn, O and H, at 450 eV, in a periodic amorphous cell of about 72 metal atoms, made self-consistent at the one k-point (¼, ¼, ¼). Each run begins with a rough one in PBEsol, which in a charged cell gives a BRMIX warning, as it starts from neutral atoms. Every run is a single point at a structure that r²SCAN relaxed in our DFT code, in a cell that a learned potential had quenched. A defect's structure is a minimum from a search about one site. It needn't be the lowest there, nor its charge the stable one. The cell has one defect for about 100 O, and a uniform background cancels any charge. Its O are matched to the perfect film's by the least movement, which also names any vacant site, and a distance from the defect is from the nearest of that site and its H. r²SCAN and LAK are meta-GGAs, and HSE06 is a screened hybrid. A quadrupole coupling, as NMR sees it, is C_Q = eQV_zz/h, where V_zz is the largest principal value in size of the electric field gradient at the nucleus, with the atoms at rest and no spin. η is that tensor's asymmetry, from 0 to 1, and near 1 the sign of C_Q means little. Q is 2.85783 for ²H, −25.58 for ¹⁷O, 772 for ¹¹⁵In, 107 for ⁷¹Ga and 122 for ⁶⁷Zn, in mb (Pyykkö, Mol. Phys. 116, 1328, 2018), the last good to 8%. The cores are frozen, so their polarisation is left out. The atoms described are any H, any hydroxyl's O, the nearest metal to any H on metal and, where electrons are trapped, the nearby metal or pair of metals whose spheres gain most s electrons in r²SCAN. Beside an H, those must also match the metals that hold the electrons in our DFT code. If that leaves no O or no metal, the most changed one is added, which is that within 4 Å whose 1s level the defect moves most, up or down. In, Ga and Zn count as bonded to O within 2.65, 2.35 and 2.5 Å, and to H within 2.45, 2.2 and 2.25, and H to O within 1.3.", "film's_making": "The film is modelled by 8 cubic, periodic and stoichiometric cells of 168 atoms, with no surface and no hydrogen of their own. A learned potential cooled each from a melt, at 270 K/ps from 1,900 to 700 K, at no pressure. r²SCAN relaxed the cells to zero pressure, though a cube keeps a shear stress of about 1 GPa, and aged them: it put a vacancy (neutral, and +2) or a proton at each O, or a hydride beside each metal atom, relaxed, undid that and relaxed again, and kept any form that was over 0.04 eV lower with no O–O or metal–metal bond. A wider search can still find lower ones. A sputtered or ALD film isn't made so, and its structure may differ.", "known_errors": "Against PySCF's r²SCAN with all electrons in 11 small molecules, the gradients at In, Ga and Zn were on average 10 to 12% too small with the usual potentials, and 2 to 4% with semicore ones, which free the next s and p shells. With either they were about 4% too small at O, and 3% too large at H. In four cells of amorphous InGaZnO₄, semicore potentials raised In's by 10%, Ga's by 9% and Zn's by 4%. No value here is corrected for that. In five defects' cells with the usual potentials, a cutoff of 600 eV or four k-points moved an element's in r²SCAN by under 1% on average. No larger cell was tried, and no second code has repeated a film.", "lab_check": "Against seven measured couplings of Zn, Ga and O in crystalline oxides and hydroxides, r²SCAN's median miss was 20%, which misses our bar of 15%, LAK's 20% and HSE06's 18%. r²SCAN's were 20 to 26% too small at three Ga, 43% at the one Zn, and up to 17% too large at three O. With semicore potentials, which we tried afterwards, its median miss was 18%. We found none at In or H, or in a film.", "series": "Quadrupole couplings: oxygen vacancies in amorphous InGaZnO₄ (cooled at 270 K/ps)", "cell": {"name": "cell 5, site 114", "atoms_with_no_defect": "In24 Ga24 Zn24 O96", "side_Å": 12.91, "film's_density_g/cm³": 5.75}, "charge": "+2", "metals_about_the_vacant_site_in_the_perfect_film": "GaZn2", "atoms_within_4_Å_of_the_defect_or_described_below,_by_their_numbers_in_this_cell,_xyz_in_Å": "the vacant site: 0.00 0.00 0.00; Zn 63: 2.16 0.00 0.50; Zn 57: -0.74 2.25 0.21; O 85: -1.32 1.52 -1.42; O 77: 1.68 -1.82 0.47; Ga 47: -0.85 0.02 -2.37; Ga 41: 0.06 -2.55 0.79; Ga 28: -1.99 -0.22 1.79; O 86: -1.63 -1.91 1.01; O 109: -0.33 -0.55 2.70; O 164: -1.33 1.60 1.86; O 102: 0.88 -0.60 -2.59; O 107: -1.81 -1.46 -1.77; O 79: 1.95 1.03 2.04; O 150: -3.23 -0.11 0.35; Ga 39: 0.44 1.14 3.09; O 157: 3.13 0.72 -0.95; Zn 59: 2.17 0.89 -2.72; Ga 31: -3.05 -1.92 -0.28; O 113: 0.42 3.69 0.12; O 91: -0.51 -3.69 -0.66", "about_this_form": ["The perfect film here is a lower form of the cell, to which the search for this defect led.", "The film doesn't go back once this defect is undone, so its changes include a lasting rearrangement."], "nuclei": [{"nucleus": "¹⁷O of atom 164", "is": "the most changed O within 4 Å", "neighbours_(and_how_many_O_each_metal_has)": "Zn at 1.87 Å (3 O), Ga at 1.94 Å (5 O), In at 2.18 Å (6 O), Ga at 2.20 Å (5 O)", "from_the_defect_Å": 2.79, "in_the_perfect_film": "Ga at 1.87 Å (5 O), Zn at 1.90 Å (4 O), In at 2.05 Å (6 O)", "moved_from_there_Å": 0.28, "in_the_perfect_film_in_r²SCAN": {"C_Q_MHz": 3.64, "η": 0.25}, "C_Q_MHz": {"r²SCAN": 0.88, "LAK": 0.8, "HSE06": 0.97}, "η": {"r²SCAN": 0.68, "LAK": 0.79, "HSE06": 0.49}}, {"nucleus": "⁶⁷Zn of atom 63", "is": "the most changed metal within 4 Å", "neighbours": "O at 1.86, 1.88 and 1.89 Å; nearest metal Zn at 3.09 Å", "from_the_defect_Å": 2.22, "in_the_perfect_film": "O at 1.92, 1.95, 1.97 and 2.02 Å; nearest metal Zn at 3.10 Å", "moved_from_there_Å": 0.26, "in_the_perfect_film_in_r²SCAN": {"C_Q_MHz": 14.3, "η": 0.51}, "C_Q_MHz": {"r²SCAN": 59.6, "LAK": 60.7, "HSE06": 60.0}, "η": {"r²SCAN": 0.06, "LAK": 0.06, "HSE06": 0.07}}], "other_atoms_within_4_Å": {"columns": "the atom (and its neighbours), its distance from the defect in Å, C_Q in MHz in the perfect film in r²SCAN, the same here in r²SCAN, LAK and HSE06, and η here in r²SCAN", "rows": ["Zn 57 (3 O, was 4 O) 2.37 31.9 56.9 57.7 57.1 0.13", "O 85 (GaZn2, was InGaZn2) 2.46 -2.09 5.29 5.03 5.42 0.19", "O 77 (GaZn2, was InGaZn2) 2.52 -3.52 -4.29 -4.01 -4.50 0.97", "Ga 47 (4 O) 2.52 12.1 26.6 26.4 27.3 0.01", "Ga 41 (4 O) 2.67 -29.0 -23.0 -23.2 -24.2 0.73", "Ga 28 (5 O) 2.69 27.6 16.4 16.5 16.9 0.71", "O 86 (Ga3) 2.71 -4.07 3.82 -3.54 4.03 0.96", "O 109 (InGa2) 2.78 -2.69 -2.61 -2.47 -2.71 0.78", "O 102 (Ga2Zn) 2.80 5.51 5.45 5.17 5.56 0.30", "O 107 (Ga3) 2.93 6.60 6.51 6.18 6.68 0.68", "O 79 (GaZn2) 3.01 5.16 5.45 5.08 5.65 0.28", "O 150 (InGa2) 3.25 3.17 3.88 3.66 4.05 0.33", "Ga 39 (5 O, was 4 O) 3.33 31.9 27.7 27.9 28.7 0.77", "O 157 (In2Zn2) 3.35 2.96 3.08 2.93 3.22 0.95", "Zn 59 (4 O, was 5 O) 3.60 18.7 -15.4 -15.6 -15.8 0.28", "Ga 31 (5 O) 3.61 17.0 21.9 22.1 22.5 0.43", "O 113 (Ga2Zn) 3.72 5.55 4.50 4.24 4.61 0.52", "O 91 (InGa2) 3.78 5.60 4.69 4.47 4.83 0.77"]}, "run_times": ["r²SCAN ground state, with core levels and field gradients, in VASP, 2 runs (167 to 168 atoms): 504 to 588 s each on 16 vCPUs (AMD EPYC, Intel Xeon).", "LAK ground state, with core levels and field gradients, in VASP (167 atoms): 4,141 s on 16 vCPUs (AMD EPYC).", "HSE06 ground state, with core levels and field gradients, in VASP (167 atoms): 3,649 s on 16 vCPUs (Intel Xeon)."]}